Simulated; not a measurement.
{"formula": "Tl2Te", "space_group": "C2/c", "property": "relaxed structure and ground state", "method": {"name": "PBE", "program": "VASP 6.6.1", "in_general": "The crystal is relaxed with density functional theory in VASP, a plane-wave PAW code, using PBE, a GGA functional, with spin. DFT starts from a learned potential's guess (PET-MAD or PET-OMat) where that lies near the starting structure, and from the starting structure too where the guess goes far. A few collinear magnetic orders are tried wherever a moment survives, and the relaxation keeps the starting symmetry unless such an order lowers it. All this is at 0 K, for perfectly ordered crystals, without zero-point energy, spin–orbit coupling, a Hubbard U or long-range dispersion forces. VASP gives the energies, forces and stresses, and our own optimiser moves the atoms and the cell, with the stress corrected for the finite cutoff.", "caveats": ["Spin–orbit coupling, which is left out, may narrow or close this gap. In our tests on 202 insulators with thallium, pooled over methods from PBE and r²SCAN to hybrids and G₀W₀, it took 0.15 eV off the gap in the median, and up to 1.0."]}, "structure": {"cell": {"a": 16.271, "b": 9.199, "c": 32.271, "beta": 98.54}, "sites": [["Tl", "8f", 0.0067, 0.226, 0.1489], ["Tl", "8f", 0.0404, 0.278, 0.8103], ["Tl", "8f", 0.0907, 0.1143, 0.5885], ["Tl", "8f", 0.0754, 0.4251, 0.9278], ["Tl", "8f", 0.1091, 0.4268, 0.2426], ["Tl", "8f", 0.1313, 0.4624, 0.0374], ["Tl", "8f", 0.1278, 0.0768, -0.0033], ["Tl", "8f", 0.1508, 0.0528, 0.6982], ["Tl", "8f", 0.1952, 0.0864, 0.3115], ["Tl", "8f", 0.2061, 0.2165, 0.4329], ["Tl", "8f", 0.2277, 0.2356, 0.1241], ["Te", "4e", 0, 0.0943, 0.25], ["Te", "8f", 0.0405, 0.2518, 0.4879], ["Te", "8f", 0.1051, 0.4312, 0.6295], ["Te", "8f", 0.1058, 0.0765, 0.8934], ["Te", "8f", 0.1589, 0.4219, 0.3516], ["Te", "8f", 0.2311, 0.2603, 0.7735]], "relaxed_in": "PBE", "starting_structure": "a measured one from the Crystallography Open Database", "before_relaxation": {"space_group": "C2/c", "cell": {"a": 15.662, "b": 8.987, "c": 31.196, "beta": 100.76}, "sites": [["Tl", "8f", 0.0086, 0.2388, 0.1425], ["Tl", "8f", 0.0395, 0.2594, 0.8078], ["Tl", "8f", 0.083, 0.0902, 0.5849], ["Tl", "8f", 0.083, 0.4103, 0.9298], ["Tl", "8f", 0.1055, 0.4425, 0.2383], ["Tl", "8f", 0.1348, 0.4749, 0.036], ["Tl", "8f", 0.1456, 0.0757, 0.0003], ["Tl", "8f", 0.1486, 0.0452, 0.695], ["Tl", "8f", 0.195, 0.0964, 0.3124], ["Tl", "8f", 0.2144, 0.2439, 0.4379], ["Tl", "8f", 0.2205, 0.2372, 0.1204], ["Te", "4e", 0, 0.0988, 0.25], ["Te", "8f", 0.0317, 0.2437, 0.4825], ["Te", "8f", 0.1048, 0.41, 0.6284], ["Te", "8f", 0.1131, 0.0634, 0.895], ["Te", "8f", 0.1584, 0.434, 0.3511], ["Te", "8f", 0.2307, 0.2498, 0.774]]}}, "values": {"volume_Å3_per_atom": 36.19, "density_g_per_cm3": 8.2, "formation_energy_eV_per_atom": -0.299, "band_gap_eV": 0.69, "least_direct_gap_eV": 0.69, "magnetic_order": "none"}, "measured": ["Measured at 293 K: a = 15.662 Å, b = 8.987 Å, c = 31.196 Å and β = 100.76° (Černý et al., Acta Crystallographica C, 2002; COD 2012689). The relaxed volume is 10.7% larger. In the measured cell, the relaxed fractional coordinates put the farthest atom 0.31 Å from its measured place."], "notes_on_the_results": {"notes": ["Relaxed Tl₂Te: space group C2/c, 66 atoms in the primitive cell, 36.19 Å³ per atom, 8.20 g/cm³", "Neighbours: Tl1 has 4 Te at 3.24 to 3.63 Å and 3 Tl (1 at 3.67, 1 at 3.72 and 1 at 3.80 Å) [TlTe₄, with angles of 84 to 147°]. Tl2 has 5 Te at 3.30 to 3.95 Å and 6 Tl at 3.71 to 4.05 Å. Tl3 has 3 Te (1 at 3.19, 1 at 3.35 and 1 at 3.47 Å) and 2 Tl at 3.57 Å [TlTe₃, with angles of 92, 93 and 96°]. Tl4 has 5 Te at 3.23 to 3.88 Å and 7 Tl at 3.54 to 4.10 Å. Tl5 has 5 Te at 3.22 to 3.87 Å and 7 Tl at 3.65 to 4.12 Å. Tl6 has 3 Te (1 at 3.22, 1 at 3.31 and 1 at 3.40 Å) and 5 Tl at 3.54 to 3.84 Å. Tl7 has 3 Te (1 at 3.28, 1 at 3.30 and 1 at 3.33 Å) and 3 Tl (1 at 3.57, 1 at 3.73 and 1 at 3.78 Å). Tl8 has 4 Te at 3.21 to 3.70 Å and 3 Tl (1 at 3.57, 1 at 3.67 and 1 at 3.71 Å) [TlTe₄, all to one side, with angles of 72 to 160°; 1 more Te at 4.13 Å]. Tl9 has 6 Te at 3.43 to 3.53 Å [TlTe₆ octahedron, angles 86 to 93°]. Tl10 has 3 Te (1 at 3.23, 1 at 3.31 and 1 at 3.45 Å) and 4 Tl at 3.55 to 3.91 Å [1 more Te at 4.14 Å]. Tl11 has 4 Te at 3.27 to 3.67 Å and 6 Tl at 3.65 to 4.05 Å. Te1 has 10 Tl at 3.44 to 3.95 Å. Te2 and Te3 have 8 Tl at 3.19 to 3.88 Å. Te4 and Te6 have 8 Tl at 3.21 to 3.55 Å. Te5 has 8 Tl at 3.23 to 3.70 Å.", "DFT ends in this structure both from the starting structure and from a learned potential's guess.", "Formation energy: −0.299 eV per atom, from hcp Tl (space group P6_3/mmc) and trigonal Te (space group P3_121).", "Magnetism: no moments survive from a start with parallel spins.", "Band gap (PBE): 0.69 eV, direct, at Γ. Spin–orbit coupling, which is left out, may narrow or close this gap. In our tests on 202 insulators with thallium, pooled over methods from PBE and r²SCAN to hybrids and G₀W₀, it took 0.15 eV off the gap in the median, and up to 1.0."]}, "run_times": {"this_calculation": ["The learned potential PET-MAD, first guess at the structure, which DFT may not use (66 atoms): 12 s on 4 vCPUs (Intel Xeon).", "VASP, PBE single point, 2 runs (66 atoms, 4 k-points, spin-polarised, light settings): 30 to 43 min each on 32 vCPUs.", "The learned potential PET-OMat, finite-difference Hessian to precondition DFT's relaxation, 3 runs (66 atoms): 24 to 26 s each on 4 vCPUs, summing to 75 s.", "VASP, PBE relaxation, 3 runs (66 atoms): from 88 min (12 k-points, 3 steps) to 2.0 h (4 k-points, 7 steps) on 32 vCPUs (AMD EPYC), summing to 5.2 h.", "VASP, PBE single point with band energies (66 atoms, 12 k-points, bands at 55 k-points): 3.2 h on 32 vCPUs (AMD EPYC).", "Together these used 308 vCPU-hours."]}}